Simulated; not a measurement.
{"formula": "Cs5AlH8", "space_group": "I-4", "property": "refractive index and optical absorption", "method": {"name": "r²SCAN+rVV10 by independent particles, moved to HSE06's gap, without excitons, local fields, phonons or spin–orbit coupling", "program": "dft", "known_error": "In our tests on 54 crystals with direct gaps over 1.2 eV, it missed the refractive index measured below the gap by 3% on average, while Abbe numbers were about a quarter too high, and absorption near the edge was often only half the measured."}, "notes": ["The onsets share the error of HSE06's gap. In our tests on 150 semiconductors to which it gave 1 to 4 eV, HSE06 missed the measured gap by 0.3 eV on average, and was up to about 1 eV too narrow in ionic ones.", "Coordinates of k are in the reciprocal axes of the conventional cell.", "The remaining notes are on the crystal's structure and ground state.", "The gap in r²SCAN+rVV10 is typically 20 to 30% too narrow, by our tests."], "values": {"refractive_index_at_long_wavelengths": 1.64, "electronic_permittivity": 2.7, "refractive_index_at_589_nm": 1.69, "refractive_index_at_589_nm_by_polarisation": {"across c": 1.71, "along c": 1.66}, "birefringence_at_long_wavelengths": 0.033, "birefringence_at_589_nm": 0.045, "abbe_number": 16, "onset_of_direct_absorption_at_1_per_μm_eV": 3.54, "onset_above_band_gap_eV": 0.05, "onset_of_direct_absorption_at_10_per_μm_eV": 3.85, "direct_absorption_at_589_nm_per_μm": 0, "efficiency_of_an_ideal_solar_cell_0.5_μm_thick_by_direct_absorption_percent": 1.1}, "structure": {"cell": {"a": 8.702, "c": 10.471}, "sites": [["Cs", "2a", 0, 0, 0], ["Cs", "8g", 0.1252, 0.2852, 0.5979], ["Al", "2c", 0, 0.5, 0.25], ["H", "8g", 0.016, 0.6537, 0.3381], ["H", "8g", 0.1177, 0.2867, 0.8871]], "relaxed_in": "r²SCAN+rVV10", "starting_structure": "a calculated one from the Alexandria database"}, "ground_state": {"method": "r²SCAN+rVV10", "program": "dft", "energy_above_hull_meV_per_atom": 107, "magnetic_order": "none"}, "notes_on_the_results": {"notes": ["Every transition is moved up by 0.70 eV, which makes the least direct gap 3.53 eV, as in HSE06. The band gap in HSE06 is 3.49 eV, and without phonons nothing is absorbed between the two.", "The transition across r²SCAN+rVV10's least direct gap, at the zone-boundary point k = (0.5, 0.5, 0), is weak: its Kane energy 2|p|²/m is 0.22 eV, as a mean over polarisations (0.33 across c and 0.00 along c). No transition at that point up to 3.0 eV higher has a mean Kane energy of 1 eV.", "Some polarisation reaches 1 per μm at 3.53 eV, and at 3.72 eV all of them do, a spread of 0.19 eV. By axis, it is first reached at 3.53 eV across c and 3.72 eV along c.", "Up to 11 eV, the mean ε₂, smoothed by 0.1 eV, has peaks of 1.4 at 4.1 eV and 2.4 at 7.8 eV."]}, "run_times": {"this_property": ["HSE06 single point with band energies (14 atoms, 3×3×3 k-mesh, bands at 5 k-points): 7 s on 16 vCPUs (AMD EPYC).", "r²SCAN+rVV10 single point with independent-particle optics (14 atoms, 4×4×4 k-mesh, 99 bands, k·p interpolation between the k-points): 71 s on 4 vCPUs (Intel Xeon).", "r²SCAN+rVV10 single point with independent-particle optics (14 atoms, 4×4×4 k-mesh, 1 k-point for the optics, 31 empty bands): 46 s on 4 vCPUs (Intel Xeon).", "Together these used 9.7 vCPU-minutes."]}}